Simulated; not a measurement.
{"formula": "C13H11IN2O4S", "space_group": "P-1", "property": "orbital make-up of the electronic states", "method": {"name": "r²SCAN+rVV10, with Löwdin's projections of the states", "program": "our DFT code", "known_error": "In our tests on 61 crystals, our DFT code and VASP agreed within 0.05 eV on a centre and 1 point on a share nine times in ten, but another choice of orbitals often changes a share by 10 to 60% of itself, and typically moves a centre by 0.1 eV, or by 0.3 for an early metal's d and 0.7 for a metal's p."}, "notes": ["Our DFT code projects the states on free atoms' orbitals, made orthogonal by Löwdin's method, and our own script averages over energy, so counts and shares are approximate.", "A shell's centre is the mean energy of the middle 80% of its filled states, over all its element's atoms, and its marks are the means around their 10% and 90% points. Its count includes its share of the bonds, so a formally empty shell has one too.", "Energies are from the valence-band top, and states are counted down to −12 eV. A shell may have gaps between its marks, so its centre is a mean and needn't be a level. Weight in a distant band can pull a mark far out, and the centre too.", "The shares of the highest filled and the lowest empty state are means over any states that are degenerate with them. Those within 0.3 eV can differ, since a flatter band nearby can outweigh that state.", "The rest of the states lies in shells that aren't named, such as most elements' outer s, or in no orbital, as between the atoms.", "These states are calculated without spin–orbit coupling, which would split I 5p.", "The remaining notes are on the crystal's structure and ground state.", "In a crystal of molecules, the gap in r²SCAN+rVV10 was typically 35 to 45% narrower than by G₀W₀ in our tests."], "caution": "Some of these results are doubtful; see the notes after them.", "values": {"filled_shells": {"C 2p": {"electrons_per_atom": 2.8, "centre_eV": -4.84, "lower_mark_eV": -9.4, "upper_mark_eV": -1.3}, "H 1s": {"electrons_per_atom": 0.7, "centre_eV": -5.75, "lower_mark_eV": -10.0, "upper_mark_eV": -3.3}, "O 2p": {"electrons_per_atom": 4.6, "centre_eV": -3.73, "lower_mark_eV": -8.1, "upper_mark_eV": -1.7}, "N 2p": {"electrons_per_atom": 2.8, "centre_eV": -6.5, "lower_mark_eV": -9.7, "upper_mark_eV": -1.5}, "S 3p": {"electrons_per_atom": 1.5, "centre_eV": -7.53, "lower_mark_eV": -10.4, "upper_mark_eV": -4.5}, "I 5p": {"electrons_per_atom": 4.9, "centre_eV": -1.8, "lower_mark_eV": -4.5, "upper_mark_eV": -0.7}}, "shares_within_0.3_eV_of_the_valence_band_top_percent": {"C 2p": 65, "N 2p": 22, "O 2p": 5, "H 1s": 3, "I 5p": 2, "the rest": 2}, "shares_within_0.3_eV_of_the_conduction_band_bottom_percent": {"O 2p": 40, "C 2p": 29, "N 2p": 28, "the rest": 3}, "shares_of_the_highest_filled_state_percent": {"C 2p": 67, "N 2p": 20, "O 2p": 4, "H 1s": 4, "I 5p": 3, "the rest": 2}, "shares_of_the_lowest_empty_state_percent": {"O 2p": 39, "C 2p": 28, "N 2p": 28, "the rest": 4}}, "structure": {"cell": {"a": 5.277, "b": 10.719, "c": 12.513, "alpha": 94.94, "beta": 93.82, "gamma": 100.03}, "sites": [["C", "2i", 0.0131, 0.1503, 0.0785], ["C", "2i", 0.0882, 0.9736, 0.7719], ["C", "2i", 0.1508, 0.9415, 0.8739], ["C", "2i", 0.1464, 0.0902, 0.2812], ["C", "2i", 0.2477, 0.2169, 0.1332], ["C", "2i", 0.2466, 0.6676, 0.2816], ["C", "2i", 0.2643, 0.0739, 0.7225], ["C", "2i", 0.3096, 0.1827, 0.2358], ["C", "2i", 0.3344, 0.5845, 0.2074], ["C", "2i", 0.3533, 0.6833, 0.3877], ["C", "2i", 0.3689, 0.4657, 0.6525], ["C", "2i", 0.4547, 0.3816, 0.5785], ["C", "2i", 0.4748, 0.4817, 0.7587], ["H", "2i", 0.1001, 0.7199, 0.2552], ["H", "2i", 0.2077, 0.0748, 0.6372], ["H", "2i", 0.205, 0.0663, 0.3607], ["H", "2i", 0.2614, 0.1683, 0.7626], ["H", "2i", 0.2201, 0.5181, 0.6284], ["H", "2i", 0.2526, 0.5717, 0.1245], ["H", "2i", 0.3293, 0.9876, 0.9191], ["H", "2i", 0.3365, 0.3352, 0.0155], ["H", "2i", 0.3723, 0.3675, 0.4959], ["H", "2i", 0.4642, 0.0597, 0.7319], ["H", "2i", 0.4894, 0.2288, 0.2799], ["O", "2i", 0.0744, 0.248, 0.9223], ["O", "2i", 0.1799, 0.6471, 0.7913], ["O", "2i", 0.2547, 0.5126, 0.938], ["O", "2i", 0.2942, 0.8711, 0.0649], ["N", "2i", 0.0749, 0.8229, 0.0272], ["N", "2i", 0.4041, 0.313, 0.0886], ["S", "2i", 0.3493, 0.583, 0.8518], ["I", "2i", 0.2261, 0.8081, 0.5023]], "relaxed_in": "r²SCAN+rVV10", "starting_structure": "a measured one from the Crystallography Open Database"}, "ground_state": {"method": "r²SCAN+rVV10", "program": "our DFT code", "energy_above_hull_meV_per_atom": 372, "magnetic_order": "none"}, "notes_on_the_results": {"notes": ["What a shell has below the lowest energy that is counted, as in the 2s bands of N, O and F, is left out, so its count can be short. That limit may run through a band here, so the marks and centres of H 1s and S 3p may depend on it."]}, "run_times": {"this_property": ["Our DFT code, r²SCAN+rVV10 single point with density of states (64 atoms, 45 k-points, 330-point k-mesh for the density of states): 6.7 min on 16 vCPUs (Intel Xeon)."]}}